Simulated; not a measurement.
{"material": "amorphous SiO₂/largely crystalline HfO₂ with an oxide layer of 75% Ge and 25% In", "family": "dipole layers between amorphous silica and largely crystalline hafnia", "design": {"dopant": "In", "codopant": "Ge", "share": 75}, "added_cations_1e14_per_cm2": {"Ge": 5.44, "In": 1.81}, "method": "Learned potentials made this structure. NEP89 quenched the two films, and PET-MAD relaxed them, and then, with every mass set to 25 u, melted the middle of the stack at 5000 K, held it at 3200 K for 4.5 ps, cooled it to 1400 K in 9 ps and then to 100 K, and relaxed it. r²SCAN at 500 eV (PAW, Γ point, dipole correction) then relaxed it for up to 12 steps, towards 0.12 eV/Å. Atoms tagged 0 stayed where the potentials put them, and those tagged 2 moved as one body. The undoped stacks' and crystalline oxides' values were calculated beforehand in the DFT code, with the same PAW files. A threshold shift is the vacuum step of a blank, which is the same stack with a layer of HfO₂, less this stack's.", "check_against_measurements": "This method missed its check: for six elements, differences between mean shifts were 0.32 V off, where 0.25 was allowed and predicting no change gives 0.44. That supports a large change's direction, and not its size. The other quantities are unchecked. No measured shift was compared for Ge. No measured shift was compared for In.", "limits": "There is no silicon channel, gate metal or fixed charge, and the layer was put at the interface by hand. The potentials have no explicit long-range electrostatics. PET-MAD's energies favour large dipoles more than r²SCAN's do, so it probably exaggerates differences between layers. The slab's free faces can set its gap. The melt's height is fixed by an assumed volume for each oxide, which the added thickness mostly repeats.", "note": "This is one small glass. Its step scatters from glass to glass by 0.6 to 1.2 V, depending on the layer, so only the mean of many is a prediction. A state's shares are as the DFT code divides it among the atoms, and another division would give other shares.", "zero_of_the_shifts": "The blank only adds HfO₂ to HfO₂, which should shift nothing, yet its vacuum step lies 0.26 ± 0.05 V from that of the stack with no layer, for an unknown cause. So the zero of these shifts is unsure by about that much, and those from the blank were mostly more negative than the measured ones. This layer's mean shift is negative from the blank and positive from the stack with no layer, so the calculation doesn't show which way it moves a threshold.", "threshold_shift_of_all_cells_V": {"mean": -0.107, "standard_error": 0.071, "cells": 124, "mean_from_the_stack_with_no_layer": 0.168}, "r2SCAN": {"vacuum_step_hafnia_less_silica_eV": -1.976, "slab_gap_eV": 4.044, "highest_filled_state_shares": {"O": 0.95, "Si": 0.0, "Hf": 0.05, "In": 0.0, "Ge": 0.0}, "lowest_empty_state_shares": {"O": 0.58, "Si": 0.03, "Hf": 0.12, "In": 0.14, "Ge": 0.14}, "threshold_shift_V": 0.96, "largest_force_left_eV_per_angstrom": 0.12, "dopants": {"Ge": {"effective_coordination_number": 4.23, "oxygen_bond_angstrom": 1.78, "share_of_its_oxygens_on_Si": 0.14, "share_of_its_oxygens_on_Hf": 0.68}, "In": {"effective_coordination_number": 4.95, "oxygen_bond_angstrom": 2.142, "share_of_its_oxygens_on_Si": 0.36, "share_of_its_oxygens_on_Hf": 0.73}}, "Si_O_Si_bridges": 41, "oxygens_on_one_Si": 14, "O_O_bonds": 0}, "structure_from_the_learned_potentials": {"cell_angstrom": [10.5, 10.5, 29.0], "elements": "O Si O O O Si Si Si Si O O Si O O O O Si O O O O O O Si O Si O O O O O Si O O O O Si O O Si O O Si O Si Si O O O Si Si Si Si O Si Si O Si O O O Si Si O O O O O O O O O O Hf O O O Hf Hf Hf O O O Hf O O O O Hf Hf Hf Hf O Hf Hf O O O O O Hf Hf O O O Hf Hf Hf O O O O O O O Hf O O O O O O O Hf O O Hf Hf Hf O O Hf O O O O Hf O O O O O O Hf In O O Ge O O O O O Ge In O O Ge Ge O O O O Ge Ge O O", "tags": "10011101111111000001100011010111011110101011100001010001110100000111000122221112212121111111212211222121222122221112111221121212211122112211221211111111111111111111111", "positions_angstrom": [[1.854, 9.826, 12.018], [4.524, 10.298, 5.788], [1.972, 4.996, 6.334], [3.299, 10.487, 9.774], [4.665, 3.67, 10.56], [4.776, 3.62, 12.182], [3.104, 3.962, 6.904], [0.755, 8.696, 11.653], [8.866, 0.062, 11.331], [0.938, 8.416, 10.085], [2.383, 5.721, 13.923], [1.91, 2.989, 12.324], [4.238, 0.404, 12.143], [7.808, 4.752, 11.13], [4.598, 0.019, 7.426], [3.506, 0.895, 5.125], [0.924, 6.164, 6.799], [7.426, 4.479, 6.181], [9.435, 8.549, 8.498], [1.08, 7.28, 12.372], [9.119, 9.759, 16.689], [1.912, 10.171, 6.729], [0.801, 6.593, 8.368], [9.848, 1.529, 6.132], [9.71, 9.227, 11.821], [4.433, 2.015, 16.094], [3.828, 8.836, 5.564], [5.178, 8.518, 16.453], [4.62, 3.964, 6.237], [3.411, 3.122, 12.891], [4.769, 6.195, 9.8], [10.386, 7.51, 9.277], [3.237, 8.404, 8.082], [10.104, 5.475, 13.554], [3.252, 3.06, 15.821], [4.843, 5.165, 12.706], [2.874, 0.386, 11.291], [7.57, 10.186, 7.381], [0.293, 9.158, 18.47], [2.565, 8.672, 6.608], [9.73, 1.351, 11.819], [9.697, 3.078, 6.539], [1.013, 5.739, 12.888], [7.381, 0.165, 11.919], [5.9, 7.359, 9.973], [2.15, 1.126, 6.008], [9.974, 0.565, 7.445], [9.91, 5.659, 6.415], [6.497, 2.114, 6.768], [4.714, 4.662, 9.262], [7.138, 0.727, 6.198], [3.983, 6.028, 13.762], [8.919, 4.444, 6.887], [8.658, 4.427, 8.505], [4.135, 9.626, 8.711], [8.277, 5.49, 9.768], [5.396, 8.79, 9.368], [5.995, 7.77, 13.12], [6.092, 4.233, 8.383], [2.063, 1.816, 11.201], [2.488, 2.455, 6.903], [8.942, 10.105, 8.263], [6.124, 3.7, 6.84], [1.508, 7.546, 6.125], [8.492, 1.073, 5.353], [7.202, 6.664, 9.292], [8.748, 0.193, 9.735], [9.558, 6.442, 10.167], [3.309, 4.565, 8.369], [6.03, 0.002, 5.252], [0.724, 1.404, 5.275], [6.243, 7.691, 11.538], [3.603, 2.888, 22.058], [5.353, 4.005, 22.339], [0.107, 5.415, 21.857], [5.347, 5.376, 23.808], [3.906, 6.988, 19.453], [7.003, 0.329, 19.784], [6.51, 6.034, 15.96], [7.106, 1.422, 23.448], [7.104, 0.165, 21.866], [4.482, 5.716, 15.312], [1.852, 0.125, 23.82], [6.987, 5.247, 19.575], [7.101, 8.139, 22.049], [5.461, 9.362, 20.194], [1.956, 9.513, 20.304], [3.65, 9.332, 18.326], [2.06, 8.037, 18.862], [3.637, 0.482, 19.649], [0.206, 5.098, 19.686], [3.631, 9.857, 16.305], [3.592, 5.416, 21.857], [2.794, 4.885, 16.318], [8.857, 4.003, 22.342], [8.85, 5.378, 23.809], [1.688, 9.975, 16.025], [8.835, 4.588, 20.282], [8.859, 0.126, 23.818], [5.354, 0.126, 23.822], [5.351, 9.256, 22.349], [5.516, 8.014, 18.515], [3.6, 0.164, 21.865], [6.98, 9.637, 18.115], [0.106, 2.888, 22.059], [3.597, 6.667, 23.442], [1.854, 4.006, 22.345], [0.238, 0.241, 19.757], [0.105, 0.166, 21.861], [0.1, 8.14, 22.052], [5.357, 2.568, 23.868], [1.846, 7.819, 23.872], [7.37, 7.246, 19.35], [1.32, 6.705, 19.961], [5.401, 1.445, 19.744], [3.605, 1.419, 23.448], [8.826, 9.495, 20.138], [7.486, 4.46, 15.207], [2.098, 7.183, 16.973], [1.856, 2.568, 23.875], [5.352, 7.816, 23.87], [1.84, 1.332, 19.41], [10.023, 0.126, 14.302], [7.099, 6.669, 23.438], [7.697, 7.541, 16.558], [7.096, 5.414, 21.853], [5.928, 0.688, 13.115], [8.852, 9.256, 22.345], [0.106, 1.417, 23.449], [5.851, 2.763, 16.183], [6.859, 6.629, 13.913], [8.798, 8.38, 18.317], [7.108, 2.889, 22.055], [8.847, 7.818, 23.869], [8.769, 2.167, 16.576], [2.021, 4.26, 20.28], [1.85, 9.256, 22.346], [3.599, 8.139, 22.058], [4.019, 1.058, 17.391], [5.183, 4.495, 20.191], [1.85, 5.376, 23.819], [8.855, 2.569, 23.875], [9.951, 6.607, 18.001], [0.1, 6.67, 23.442], [7.144, 9.51, 15.818], [5.96, 2.713, 12.787], [10.481, 3.596, 18.384], [7.512, 2.606, 15.434], [4.437, 0.735, 15.007], [1.4, 4.489, 11.863], [6.307, 9.184, 13.85], [5.835, 6.025, 17.855], [8.648, 2.773, 13.914], [9.97, 1.681, 13.506], [8.215, 4.851, 13.141], [0.989, 2.514, 13.582], [4.376, 7.553, 13.427], [8.931, 2.875, 18.166], [3.548, 5.229, 19.854], [7.11, 0.911, 14.865], [10.449, 7.875, 15.295], [8.874, 1.437, 19.28], [7.528, 3.918, 18.204], [0.028, 9.629, 15.636], [0.427, 6.679, 16.483], [3.256, 4.775, 18.152], [0.82, 5.055, 16.092]]}, "structure_after_r2SCAN": {"cell_angstrom": [10.5, 10.5, 29.0], "elements": "O Si O O O Si Si Si Si O O Si O O O O Si O O O O O O Si O Si O O O O O Si O O O O Si O O Si O O Si O Si Si O O O Si Si Si Si O Si Si O Si O O O Si Si O O O O O O O O O O Hf O O O Hf Hf Hf O O O Hf O O O O Hf Hf Hf Hf O Hf Hf O O O O O Hf Hf O O O Hf Hf Hf O O O O O O O Hf O O O O O O O Hf O O Hf Hf Hf O O Hf O O O O Hf O O O O O O Hf In O O Ge O O O O O Ge In O O Ge Ge O O O O Ge Ge O O", "tags": "10011101111111000001100011010111011110101011100001010001110100000111000122221112212121111111212211222121222122221112111221121212211122112211221211111111111111111111111", "positions_angstrom": [[1.858, 9.967, 11.963], [4.524, 10.298, 5.788], [1.972, 4.996, 6.334], [3.285, 10.53, 9.729], [4.669, 3.748, 10.571], [4.807, 3.75, 12.183], [3.104, 3.962, 6.904], [0.783, 8.806, 11.624], [8.904, 0.161, 11.3], [0.946, 8.448, 10.072], [2.419, 5.863, 13.942], [1.977, 3.119, 12.277], [4.26, 0.54, 12.063], [7.791, 4.799, 11.096], [4.598, 0.019, 7.426], [3.506, 0.895, 5.125], [0.924, 6.164, 6.799], [7.426, 4.479, 6.181], [9.435, 8.549, 8.498], [1.15, 7.424, 12.389], [9.002, 10.003, 16.584], [1.912, 10.171, 6.729], [0.801, 6.593, 8.368], [9.848, 1.529, 6.132], [9.738, 9.328, 11.804], [4.388, 2.335, 16.005], [3.828, 8.836, 5.564], [5.054, 8.918, 16.399], [4.62, 3.964, 6.237], [3.458, 3.22, 12.897], [4.79, 6.231, 9.781], [10.399, 7.525, 9.276], [3.237, 8.404, 8.082], [10.138, 5.591, 13.46], [3.217, 3.393, 15.749], [4.872, 5.281, 12.733], [2.887, 0.506, 11.226], [7.57, 10.186, 7.381], [0.147, 9.568, 18.4], [2.565, 8.672, 6.608], [9.79, 1.463, 11.704], [9.697, 3.078, 6.539], [1.07, 5.873, 12.856], [7.436, 0.318, 11.915], [5.925, 7.388, 9.973], [2.15, 1.126, 6.008], [9.974, 0.565, 7.445], [9.91, 5.659, 6.415], [6.497, 2.114, 6.768], [4.72, 4.696, 9.246], [7.138, 0.727, 6.198], [4.028, 6.18, 13.768], [8.919, 4.444, 6.887], [8.658, 4.427, 8.505], [4.135, 9.626, 8.711], [8.287, 5.52, 9.736], [5.394, 8.819, 9.394], [5.995, 7.904, 13.109], [6.092, 4.233, 8.383], [2.126, 1.96, 11.141], [2.488, 2.455, 6.903], [8.942, 10.105, 8.263], [6.124, 3.7, 6.84], [1.508, 7.546, 6.125], [8.492, 1.073, 5.353], [7.22, 6.703, 9.266], [8.734, 0.219, 9.714], [9.57, 6.457, 10.168], [3.309, 4.565, 8.369], [6.03, 0.002, 5.252], [0.724, 1.404, 5.275], [6.303, 7.722, 11.538], [3.46, 3.334, 21.967], [5.21, 4.451, 22.249], [-0.036, 5.861, 21.767], [5.204, 5.822, 23.718], [3.746, 7.399, 19.382], [6.882, 0.742, 19.681], [6.56, 6.109, 16.045], [6.963, 1.868, 23.358], [6.961, 0.611, 21.776], [4.511, 5.946, 15.335], [1.709, 0.572, 23.73], [6.858, 5.695, 19.491], [6.958, 8.585, 21.959], [5.298, 9.798, 20.102], [1.804, 9.936, 20.216], [3.505, 9.708, 18.242], [1.905, 8.443, 18.777], [3.536, 0.881, 19.538], [0.069, 5.505, 19.605], [3.519, 10.215, 16.216], [3.449, 5.862, 21.767], [2.713, 5.194, 16.245], [8.714, 4.45, 22.252], [8.707, 5.824, 23.719], [1.567, 10.246, 15.967], [8.672, 4.933, 20.164], [8.716, 0.572, 23.728], [5.211, 0.572, 23.732], [5.208, 9.702, 22.259], [5.36, 8.409, 18.425], [3.458, 0.61, 21.775], [6.878, 9.986, 18.042], [-0.037, 3.335, 21.969], [3.454, 7.113, 23.352], [1.711, 4.452, 22.255], [0.123, 0.676, 19.658], [-0.038, 0.612, 21.771], [-0.043, 8.586, 21.962], [5.214, 3.015, 23.778], [1.703, 8.265, 23.782], [7.233, 7.656, 19.339], [1.183, 7.114, 19.886], [5.284, 1.863, 19.634], [3.462, 1.865, 23.358], [8.696, 9.943, 20.056], [7.479, 4.607, 15.031], [1.969, 7.505, 16.928], [1.713, 3.014, 23.785], [5.209, 8.262, 23.78], [1.728, 1.733, 19.298], [9.952, 0.299, 14.191], [6.956, 7.115, 23.348], [7.581, 7.768, 16.563], [6.953, 5.861, 21.763], [5.939, 0.852, 13.031], [8.709, 9.703, 22.255], [-0.037, 1.864, 23.359], [5.833, 3.028, 16.115], [6.819, 6.827, 14.013], [8.674, 8.75, 18.271], [6.965, 3.336, 21.964], [8.704, 8.265, 23.779], [8.671, 2.471, 16.548], [1.885, 4.682, 20.19], [1.707, 9.703, 22.255], [3.456, 8.586, 21.968], [3.929, 1.406, 17.307], [5.061, 4.914, 20.111], [1.707, 5.823, 23.729], [8.712, 3.015, 23.785], [9.843, 6.959, 17.956], [-0.043, 7.117, 23.352], [7.04, 9.699, 15.737], [6.017, 2.871, 12.775], [10.372, 3.976, 18.327], [7.486, 2.793, 15.298], [4.36, 1.055, 14.927], [1.514, 4.64, 11.838], [6.258, 9.363, 13.774], [5.66, 6.425, 17.85], [8.678, 2.904, 13.814], [9.993, 1.84, 13.383], [8.241, 4.982, 13.069], [1.021, 2.642, 13.506], [4.367, 7.693, 13.346], [8.79, 3.356, 18.041], [3.419, 5.64, 19.759], [7.047, 1.107, 14.811], [10.344, 8.11, 15.207], [8.654, 1.941, 19.205], [7.537, 4.648, 17.854], [-0.072, 9.856, 15.555], [0.323, 6.96, 16.432], [3.164, 5.126, 18.08], [0.72, 5.34, 16.05]]}, "run_times": ["melt and quench of 2 cells with the learned potential PET-MAD, 64 runs (167 atoms): 2,345 to 8,513 s each on 4 vCPUs (AMD EPYC, Intel Xeon).", "r²SCAN relaxation, 126 runs (167 atoms): 116 to 744 s each on 16 vCPUs (AMD EPYC, Intel Xeon).", "HSE06 single point, 4 runs (167 atoms): 436 to 985 s each on 16 vCPUs (AMD EPYC, Intel Xeon).", "r²SCAN relaxation (167 atoms): 988 s on 16 vCPUs (Intel Xeon)."]}